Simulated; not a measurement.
{"formula": "Ag2SbAsSe4", "space_group": "Imma", "property": "relaxed structure and formation energy", "method": {"name": "r²SCAN", "program": "dft", "known_error": "On compounds other than oxides and halides in our tests, it missed measured formation enthalpies by 0.06 eV per atom and volumes by 1.6% on average. Its competing phases and elements may have used any of our builds. Put on one zero, their energies agreed within 0.13 meV per atom in nine of ten, but about one magnetic run in fifty ended in another state."}, "notes": ["A learned potential took the relaxation's first steps, and DFT finished it. No distortion of lower symmetry was looked for, except any that an order of spins or orbitals brings, so the crystal may be unstable against one.", "The values with spin–orbit coupling rest on a further run, with no atom moved. All the others leave it out.", "The hull is built from a list of measured and predicted phases of these elements, in the same method. Most of those were relaxed by a learned potential and then loosely by DFT, which in a few left the potential's cell as it was.", "In our tests the cohesive energies of 22 transition metals missed by 0.4 eV per atom on average, and a compound carries its elements' errors in proportion.", "The states at the Fermi level are averaged over about 0.1 eV.", "A label such as Ag1 counts that element's sites, in the structure's order.", "Our list of phases has no other structure of this formula, so none was compared.", "r²SCAN puts Cu's and Ag's filled d levels too high, so such a compound's gap is typically 0.6 to 1.1 eV too narrow, and can close."], "structure": {"cell": {"a": 7.935, "b": 8.087, "c": 11.296}, "sites": [["Ag", "4a", 0, 0, 0], ["Ag", "4c", 0.25, 0.25, 0.25], ["Sb", "4b", 0, 0, 0.5], ["As", "4d", 0.25, 0.25, 0.75], ["Se", "8h", 0, 0.0113, 0.7529], ["Se", "8i", 0.2449, 0.25, 0.9953]], "relaxed_in": "r²SCAN", "before_relaxation": {"source": "a calculated one from the Alexandria database", "space_group": "Imma", "cell": {"a": 7.964, "b": 8.148, "c": 11.37}, "sites": [["Ag", "4a", 0, 0, 0], ["Ag", "4c", 0.25, 0.25, 0.25], ["Sb", "4b", 0, 0, 0.5], ["As", "4d", 0.25, 0.25, 0.75], ["Se", "8h", 0, 0.0115, 0.7527], ["Se", "8i", 0.2447, 0.25, 0.995]]}}, "values": {"formation_energy_eV_per_atom": -0.136, "energy_above_hull_meV_per_atom": 61, "cohesive_energy_eV_per_atom": 2.79, "band_gap_eV": 0.0, "states_at_fermi_level_per_eV_per_atom": 0.08, "unenhanced_sommerfeld_coefficient_mJ_per_K2_per_mol_of_atoms": 0.2, "density_g_per_cm3": 6.67, "volume_Å3_per_atom": 22.65, "magnetic_order": "none", "formation_energy_with_spin_orbit_eV_per_atom": -0.131, "band_gap_with_spin_orbit_eV": 0.0, "states_at_fermi_level_with_spin_orbit_per_eV_per_atom": 0.09, "dimensions_of_bonding": 3, "is_polar": false, "nearest_neighbours_Å": {"As–Se": 2.77, "Ag–Se": 2.79, "Sb–Se": 2.86}, "neighbours": {"Ag1": "6 Se (2 at 2.79 and 4 at 2.80 Å) [AgSe₆ octahedron]", "Ag2": "6 Se (2 at 2.88 and 4 at 2.90 Å) [AgSe₆ octahedron, angles 86 to 94°]", "Sb": "6 Se at 2.86 Å [SbSe₆ octahedron]", "As": "6 Se at 2.77 Å [AsSe₆ octahedron]", "Se1": "2 As at 2.77 Å, 3 Ag (1 at 2.79 and 2 at 2.90 Å) and 1 Sb at 2.86 Å", "Se2": "1 As at 2.77 Å, 3 Ag (2 at 2.80 and 1 at 2.88 Å) and 2 Sb at 2.86 Å"}, "shortest_distances_of_other_pairs_Å": {"Ag–Ag": 3.97, "Ag–Sb": 3.97}, "lowest_mixture_of_other_formulas": [{"formula": "AgAsSe2", "space_group": "R-3", "share_of_atoms": 0.5, "formation_energy_eV_per_atom": -0.152, "structure_is_by_analogy": true}, {"formula": "AgSbSe2", "space_group": "C2/c", "share_of_atoms": 0.5, "formation_energy_eV_per_atom": -0.242, "structure_is_by_analogy": true}], "energy_above_that_mixture_meV_per_atom": 61}, "notes_on_the_results": {"notes": ["Through its 6 Se, Ag1 shares edges with 6 Ag, 2 Sb and 4 As, and corners with 6 Sb. Through its 6 Se, Ag2 shares edges with 6 Ag, 4 Sb and 2 As, and corners with 6 As. Through its 6 Se, Sb shares edges with 6 Ag, 2 Sb and 4 As, and corners with 6 Ag. Through its 6 Se, As shares edges with 6 Ag, 4 Sb and 2 As, and corners with 6 Ag.", "The formation energy is relative to fcc Ag, rhombohedral Sb, black As (not its usual form) and trigonal Se.", "No lower state came from starting with parallel spins.", "It has no gap, as the valence and conduction bands overlap, by at least 0.26 eV.", "With spin–orbit coupling it has no gap, as the valence and conduction bands overlap by at least 0.25 eV. Without it there is none, as they overlap by at least 0.26 eV. The two overlaps come from different k-points, so a change in them needn't all be the coupling's."]}, "run_times": {"relaxation_and_ground_state": ["The learned potential PET-MAD, first guess at the structure, which DFT may not use (16 atoms): 11 s on 4 vCPUs (AMD EPYC).", "r²SCAN single point, 2 runs (16 atoms): 16 s (3×3×3 k-mesh, spin-polarised) and 21 s (5×5×5 k-mesh, light settings) on 4 vCPUs (AMD EPYC).", "r²SCAN single point, 3 runs (16 atoms): from 12 s (5×5×5 k-mesh, spin-polarised, light settings) to 18 s (288 k-points) on 16 vCPUs (AMD EPYC), summing to 44 s.", "r²SCAN relaxation (16 atoms, 5×5×5 k-mesh, 4 steps): 15 s on 16 vCPUs (AMD EPYC).", "r²SCAN single point with band energies, 3 runs (16 atoms, 5×5×5 k-mesh): from 15 s (bands at 39 k-points) to 45 s (bands at 372 k-points) on 16 vCPUs (AMD EPYC), summing to 84 s.", "r²SCAN single point with density of states (16 atoms, 4×4×4 k-mesh, 8×8×8 k-mesh for the density of states): 23 s on 16 vCPUs (AMD EPYC).", "r²SCAN+SOC single point with density of states (16 atoms, 4×4×4 k-mesh, 8×8×8 k-mesh for the density of states): 63 s on 16 vCPUs (AMD EPYC).", "r²SCAN+SOC single point with band energies (16 atoms, 4×4×4 k-mesh, bands at 11 k-points): 28 s on 16 vCPUs (AMD EPYC).", "Together these used 72 vCPU-minutes."]}}